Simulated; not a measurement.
{"formula": "FeAu", "space_group": "P4/mmm", "property": "optical response and colour of a metal", "method": {"name": "r²SCAN", "program": "dft", "known_error": "In our tests on 21 metals, its reflectance near 633 nm missed the measured one by 4 percentage points in the median, but by 19 to 28 in copper, TiN and AuAl₂, and in an earlier test by 38 in VN."}, "notes": ["The spectrum is that of independent particles, without local fields or spin–orbit coupling. The free electrons' damping isn't calculated, but taken as 0.1 eV. The transitions between bands are smeared by 0.1 eV, and their lifetimes, which would smooth peaks and dips, are left out.", "A reflectance is a flat surface's at normal incidence, and the colour is that of its mirror reflection in daylight. They and ε are means over polarisations. The film is free-standing and has that mean ε, and the sunlight is AM1.5G. The sphere is far smaller than the wavelength, and a value for a range is a mean over photon energy.", "r²SCAN puts the filled d bands of Au too high, so any transitions from them begin too low, in a true metal by some tenths of an eV. These are the figures of the magnetic order that is given, and can change much with that order. The plasma energy and colour can be far off if the moments are false.", "The lowest plasmon is taken as the first energy at which ε₁ rises through zero with an ε₂ under 2, or under 5 if that zero is sharp.", "The remaining notes are on the crystal's structure and ground state.", "r²SCAN puts the magnetic metals Cr, Fe and Co too low in energy beside many of their compounds, so one that has been made can seem unstable, most of all where that element is among its competing phases.", "r²SCAN can give a metal moments that are too large, or that the real one lacks, and can choose the wrong order."], "values": {"unscreened_plasma_energy_of_free_electrons_eV": 7.2, "least_unscreened_plasma_energy_over_polarisations_eV": 6.92, "polarisation_of_plasmon_and_onset": "none, as they are those of the mean ε", "lowest_plasmon_eV": null, "interband_onset_eV": null, "reflectance_percent": {"450 nm": 46, "550 nm": 54, "633 nm": 68, "650 nm": 69}, "permittivity_at_633_nm": {"ε1": -10, "ε2": 11}, "interband_ε2": {"0.5 eV": 39, "0.75 eV": 25, "1 eV": 20, "1.25 eV": 17, "1.5 eV": 16, "2 eV": 9.4, "3 eV": 10, "5 eV": 6.9}, "plasmonic_quality_−ε1/ε2_at_633_nm": 0.95, "colour_CIELAB": {"L*": 79, "a*": 10, "b*": 11, "C*": 14}, "sunlight_absorbed_by_an_opaque_piece_percent": 32, "daylight_through_a_10_nm_film_percent": 42, "width_of_hyperbolic_range_eV": 0.0, "absorption_of_a_small_sphere_in_water_um2_per_um3": {"400 to 700 nm": 24, "700 to 1350 nm": 4.2}, "mean_interband_ε2_from_800_to_2500_nm": 22}, "structure": {"cell": {"a": 2.78, "c": 3.899}, "sites": [["Fe", "1a", 0, 0, 0], ["Au", "1d", 0.5, 0.5, 0.5]], "relaxed_in": "r²SCAN", "starting_structure": "a calculated one from the Materials Cloud three-dimensional crystals database, as copied in the data set Massive Atomic Diversity"}, "ground_state": {"method": "r²SCAN", "program": "dft", "energy_above_hull_meV_per_atom": 111, "magnetic_order": "ferromagnetic"}, "notes_on_the_results": {"notes": ["The free electrons' plasma energy is 7.20 eV (7.3 across c and 6.9 along c). The mean ε₁ first rises through zero at 4.11 eV, but with an ε₂ of 8.8 that is too damped to count as a plasmon. The mean ε has no plasmon up to 24 eV.", "Up to 8 eV, the mean ε₂ of the transitions between bands has a local peak of 11 at 2.7 eV. It is already over 1 at 0.3 eV, the lowest energy that is looked at, so no onset is given.", "At 633 nm, depending on the polarisation, it reflects 69% across c and 64% along c, a contrast of 5 points.", "Between 0.5 and 5 eV, a small sphere of it in water absorbs with its most prominent peak at 2.33 eV, where its cross-section for each volume is 31 μm² per μm³ and ε is −3.4 + 7.4i for the polarisation that absorbs most. By 5 eV that cross-section has risen further, to 70. The sphere's plasmon needs ε₁ near −3.5 and a small ε₂.", "From 2.63 eV to 4.34 eV, ε₁ is negative for one polarisation and positive for another, and that is the widest of several such stretches. But to count as hyperbolic it has to be larger in size than ε₂ in both, and no such range is 0.05 eV wide. Within that stretch it comes nearest at 3.17 eV, where ε is −1.9 + 10i across c and 1.6 + 8.9i along c."]}, "run_times": {"this_property": ["r²SCAN single point with independent-particle optics (2 atoms, 6,936 k-points, 16 empty bands, spin-polarised): 16 min on 4 vCPUs (AMD EPYC)."]}}